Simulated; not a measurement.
{"formula": "Cs2TeO3", "space_group": "P321", "property": "band gap", "method": {"name": "HSE06, without phonons or spin–orbit coupling, but for the values that name the coupling", "program": "dft"}, "notes": ["HSE06's band edges were sought on its k-mesh, at points where the ground state's bands lie at or near their edges, and where its own levels pointed to a narrower gap. So a place that symmetry doesn't fix is usually taken from those bands, and is only rough.", "The change that spin–orbit coupling makes to the gap is from HSE06 made self-consistent with it.", "Coordinates of k are in the reciprocal axes of the conventional cell."], "values": {"band_gap_eV": 4.69, "gap_type": "indirect", "valence_top_at": "L", "conduction_bottom_at": "K", "least_direct_gap_eV": 4.86, "least_direct_gap_at": "near k = (0.36, 0.24, 0.46)", "band_gap_with_spin_orbit_eV": 4.69, "least_direct_gap_with_spin_orbit_eV": 4.86}, "structure": {"cell": {"a": 6.721, "c": 7.867}, "sites": [["Cs", "1a", 0, 0, 0], ["Cs", "1b", 0, 0, 0.5], ["Cs", "2d", "1/3", "2/3", 0.1342], ["Te", "2d", "1/3", "2/3", 0.6573], ["O", "6g", 0.14, 0.3898, 0.7653]], "relaxed_in": "r²SCAN+rVV10", "starting_structure": "a calculated one from the Materials Project"}, "ground_state": {"method": "r²SCAN+rVV10", "program": "dft", "energy_above_hull_meV_per_atom": 0, "band_gap_eV": 3.82, "band_gap_with_spin_orbit_eV": 3.82, "magnetic_order": "none"}, "notes_on_the_results": {"on_the_method": {"known_error": "In our tests on crystals other than halides to which it gave 4 to 6 eV, HSE06 missed 14 measured band gaps by 0.4 eV on average, nearly always too narrow, and 28 edges of absorption by as much, either way."}}, "run_times": {"this_property": ["HSE06 single point with band energies, 2 runs (12 atoms, 18 k-points): 19 s (bands at 2 k-points) and 26 s (bands at 5 k-points) on 16 vCPUs (AMD EPYC).", "HSE06+SOC single point with band energies (12 atoms, 18 k-points, bands at 2 k-points): 2.2 min on 16 vCPUs (AMD EPYC).", "Together these used 47 vCPU-minutes."]}}